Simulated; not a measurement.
{"formula": "K2NiFe(CN)6", "space_group": "Fm-3m", "property": "magnetic ordering temperature, exchange couplings and magnons", "method": {"name": "r²SCAN fit to collinear orders' energies, with a classical Monte Carlo", "program": "The DFT code and UppASD 6.0.2", "known_error": "On insulators in our tests, it came within a quarter of the measured ordering temperature for 8 of 17, and was mostly too high."}, "notes": ["These values belong to the calculated collinear order, which may well not be the real one, and another order would have others.", "The couplings are from the energies of collinear orders, with the relaxed crystal held. 4 runs were made, in cells of up to 32 atoms. The k-meshes have 25 to 36 points.", "The Curie–Weiss temperature is much rougher than an ordering temperature, and can have the wrong sign where couplings compete.", "With the same couplings, quantum spins S would have mean-field and Curie–Weiss temperatures (S + 1)/S times as large as these classical ones.", "For Cr, Mn, Fe and Ni, r²SCAN's couplings are about 1.2 to 2.2 times too strong (judging by Alaei et al., arXiv:2504.15764). Classical spins order too low, which partly hides that in the temperature.", "The remaining notes are on the crystal's structure and ground state.", "r²SCAN can choose the wrong magnetic order, or give one to a crystal that really has none."], "caution": "Some of these results are doubtful; see the notes after them.", "structure": {"cell": {"a": 10.159}, "sites": [["K", "8c", 0.25, 0.25, 0.25], ["Ni", "4a", 0, 0, 0], ["Fe", "4b", 0.5, 0.5, 0.5], ["C", "24e", 0.3156, 0, 0], ["N", "24e", 0.2007, 0, 0]], "relaxed_in": "r²SCAN", "starting_structure": "a calculated one from the Materials Project"}, "values": {"curie_temperature_K": null}, "ground_state": {"method": "r²SCAN", "program": "dft", "energy_above_hull_meV_per_atom": 87, "magnetic_order": "ferromagnetic", "kind_of_order_is_decided_in_this_method": false}, "notes_on_the_results": {"notes": ["The fit is too poor for any of the figures below to be given as a value. Such a misfit comes from couplings of more than two spins, from orbitals that are filled differently in different orders, or from longer couplings than could be fitted.", "They are fitted to E = −Σ J e·e over pairs of unit vectors, so a positive J favours parallel spins. There is 1 coupling, out to 7.2 Å, which takes in those of longer bonds. The fit misses the energies by 0.23 meV per spin, where those energies span 0.45 meV per spin. The spins are Ni 2.0 μB, by the orders' net moments.", "The chief couplings in meV, each with the first atom's number of such neighbours: Ni–Ni +0.03 (12 at 7.18 Å).", "All of one atom's couplings add up to: Ni +0.38 meV.", "In the model this order is stable against every small turn, so no spiral, canting or other order lies lower.", "In a classical Monte Carlo (UppASD) it orders at 1.2 K, against 1.5 K in mean field. The Curie–Weiss temperature is +1.5 K.", "Magnons, by UppASD's linear spin-wave theory without anisotropy: their band is 0.50 meV wide, and the stiffness D of ħω = Dq² is 3.2 meV Å². That is an exchange stiffness A of 0.01 pJ/m.", "The remaining notes are on the crystal's structure and ground state.", "The magnetic order is undecided, since the lowest states are too close to rank with confidence. The spins lie 7.2 Å or more apart and hardly couple, so they would be paramagnetic at all but the lowest temperatures.", "The gap depends on the order: in r²SCAN and on the same k-points, another state, with opposed spins and no net moment, has a gap that is 0.09 eV wider.", "Without a U, the gap in r²SCAN of a compound with moments on an open d shell can be several times too narrow."]}, "run_times": {"this_property": ["r²SCAN single point, 2 runs (32 atoms, 36 k-points, spin-polarised): 11 to 19 s each on 16 vCPUs (AMD EPYC).", "r²SCAN single point, 2 runs (32 atoms, 25 k-points, spin-polarised): 18 to 27 s each on 4 vCPUs (AMD EPYC).", "UppASD, classical Heisenberg Monte Carlo temperature scan with the model's ground state and spin waves (1 spin and 6 couplings per cell, supercells of some thousands of spins): 27 s on 16 vCPUs (AMD EPYC).", "Together these used 18 vCPU-minutes."]}}